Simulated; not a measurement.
{"formula": "C12H12Cl3NO2", "space_group": "P-1", "property": "Bader charges", "method": {"name": "r²SCAN+rVV10, with Bader's analysis of the density", "program": "our DFT code", "known_error": "In our tests on over 100 crystals, our DFT code's and VASP's mean charges of an element differed by 0.01 e in the median, and by about 0.3 e at most, in perchlorates, where our DFT code's match a calculation with all the electrons."}, "notes": ["Sites are numbered by element in the order of the structure's list, and are given only where an element's atoms differ by 0.05 e or more.", "A Bader charge is not an oxidation state: in a salt it's usually smaller, and in an alloy it also counts how the atoms share the space.", "Our own script averages the atoms' charges, and gives any maximum of the density on a bond between two like atoms of a non-metal or metalloid to those atoms."], "caution": "The crystal's structure or ground state is in some doubt; see the notes after the results.", "structure": {"cell": {"a": 6.79, "b": 9.192, "c": 10.514, "alpha": 71.54, "beta": 84.14, "gamma": 83.84}, "sites": [["C", "2i", 0.0279, 0.4507, 0.2861], ["C", "2i", 0.0371, 0.7744, 0.5038], ["C", "2i", 0.0607, 0.4349, 0.8386], ["C", "2i", 0.1224, 0.659, 0.6281], ["C", "2i", 0.2196, 0.101, 0.9716], ["C", "2i", 0.2711, 0.937, 0.0153], ["C", "2i", 0.2739, 0.1963, 0.8449], ["C", "2i", 0.3041, 0.5641, 0.5903], ["C", "2i", 0.371, 0.8682, 0.9121], ["C", "2i", 0.3683, 0.1213, 0.7416], ["C", "2i", 0.3888, 0.4496, 0.7144], ["C", "2i", 0.4195, 0.9536, 0.7851], ["H", "2i", -0.0165, 0.7155, 0.4401], ["H", "2i", 0.0469, 0.6464, 0.1079], ["H", "2i", 0.0812, 0.5149, 0.3459], ["H", "2i", 0.0875, 0.1525, 0.4698], ["H", "2i", 0.0994, 0.4969, 0.9051], ["H", "2i", 0.1504, 0.8486, 0.4436], ["H", "2i", 0.1579, 0.3876, 0.2521], ["H", "2i", 0.1704, 0.7227, 0.6907], ["H", "2i", 0.2629, 0.5021, 0.5247], ["H", "2i", 0.4188, 0.6394, 0.5351], ["H", "2i", 0.4364, 0.5133, 0.7768], ["H", "2i", 0.5172, 0.3786, 0.6916], ["O", "2i", 0.2443, 0.8552, 0.1323], ["O", "2i", 0.3857, 0.1953, 0.6234], ["N", "2i", 0.2387, 0.3505, 0.7988], ["Cl", "2i", 0.1141, 0.1708, 0.0996], ["Cl", "2i", 0.4162, 0.6734, 0.9659], ["Cl", "2i", 0.474, 0.1212, 0.3367]], "relaxed_in": "r²SCAN+rVV10", "starting_structure": "a measured one from the Crystallography Open Database"}, "values": {"mean_charges_e": {"C": 0.31, "H": 0.02, "O": -1.14, "N": -1.23, "Cl": -0.18}, "charges_of_unlike_sites_e": {"C1": 0.01, "C2": -0.02, "C3": 0.34, "C4": 0.06, "C5": 0.06, "C6": 1.05, "C7": 0.58, "C8": 0.01, "C9": 0.1, "C10": 1.08, "C11": 0.34, "C12": 0.14, "H1": 0.0, "H2": 0.07, "H3": 0.01, "H4": 0.01, "H5": 0.03, "H6": 0.02, "H7": 0.02, "H8": -0.02, "H9": 0.01, "H10": 0.05, "H11": 0.03, "H12": 0.07, "Cl1": -0.22, "Cl2": -0.18, "Cl3": -0.15}, "mean_basin_volumes_Å3": {"C": 8.0, "H": 6.7, "O": 17.4, "N": 10.5, "Cl": 27.2}}, "ground_state": {"method": "r²SCAN+rVV10", "program": "our DFT code", "energy_above_hull_meV_per_atom": 303, "magnetic_order": "none"}, "notes_on_the_results": {"notes": ["The remaining notes are on the crystal's structure and ground state.", "Its volume ends 5% smaller than in the measured structure from which it began. The calculation leaves out thermal and zero-point expansion.", "In our tests on crystals of molecules, so narrow a gap in r²SCAN+rVV10 was typically 25 to 40% narrower than HSE06's, which may itself be too narrow."]}, "run_times": {"this_property": ["Our DFT code, r²SCAN+rVV10 single point with Bader charges (60 atoms, 60 k-points): 31 s on 16 vCPUs (AMD EPYC)."]}}